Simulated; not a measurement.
{"formula": "MgAsS3", "space_group": "C2/m", "property": "Seebeck coefficient against doping and temperature", "of": {"carriers": "holes"}, "method": {"name": "Boltzmann equation at a constant relaxation time, on HSE06's bands with spin–orbit coupling, as our own script fitted them to its levels and r²SCAN's", "program": "The DFT code and BoltzTraP2 26.3.1", "known_error": "In our only tests with gaps over 1 eV in r²SCAN, on three oxides and TiCoSb, whose gaps reach 2.2 eV, it fell short of all 14 measured coefficients, typically by a third."}, "notes": ["BoltzTraP2 interpolated the bands from 473 k-points that symmetry leaves distinct, and misses further points near the edges by about 1 meV.", "Each mass is that of one parabolic band with as many holes and the same conductivity or Seebeck coefficient.", "The values without an axis are for grains of all orientations side by side. In so low a symmetry the axes are the conductivity's principal ones, which are found anew at each doping and temperature.", "While one sign of carrier conducts, the coefficient depends on how the relaxation time changes with energy, and not on its length. The second set of values has scattering in proportion to the density of states, which in doped crystals missed measurements by more, nearly always falling short, and sometimes had the wrong sign.", "Doping only moves the Fermi level in the static crystal's bands, which is crude at 10²¹ per cm³. Phonon drag and polarons are left out, and whether the crystal can be so doped or so heated isn't calculated.", "The remaining notes are on the crystal's structure and ground state.", "The gap in r²SCAN+rVV10 is typically 20 to 30% too narrow, by our tests."], "caution": "Some of these results are doubtful; see the notes after them.", "values": {"net_doping_per_cm3": [1e+18, 1e+19, 1e+20, 1e+21], "seebeck_coefficient_microvolt_per_K": {"300 K": [721, 522, 326, 140], "600 K": [787, 588, 390, 194], "900 K": [817, 619, 421, 222]}, "seebeck_coefficient_with_scattering_by_density_of_states_microvolt_per_K": {"300 K": [661, 463, 270, 105], "600 K": [755, 557, 359, 171], "900 K": [797, 598, 400, 205]}, "seebeck_coefficient_by_axis_microvolt_per_K": {"best conducting": {"300 K": [722, 523, 326, 136], "600 K": [784, 585, 387, 190], "900 K": [816, 618, 420, 222]}, "second": {"300 K": [701, 502, 345, 158], "600 K": [805, 606, 408, 210], "900 K": [830, 632, 434, 234]}, "third": {"300 K": [740, 542, 306, 123], "600 K": [768, 569, 371, 175], "900 K": [798, 600, 401, 202]}}, "conductivity_over_relaxation_time_1e18_per_ohm_m_s": {"300 K": [0.016, 0.16, 1.5, 14], "600 K": [0.012, 0.12, 1.2, 11], "900 K": [0.01, 0.1, 1.0, 9.5]}, "conductivity_over_relaxation_time_by_axis_1e18_per_ohm_m_s": {"best conducting": {"300 K": [0.019, 0.19, 1.9, 17], "600 K": [0.015, 0.15, 1.5, 14], "900 K": [0.012, 0.12, 1.2, 11]}, "second": {"300 K": [0.014, 0.14, 1.4, 14], "600 K": [0.013, 0.13, 1.3, 13], "900 K": [0.011, 0.11, 1.1, 11]}, "third": {"300 K": [0.014, 0.14, 1.4, 11], "600 K": [0.0095, 0.095, 0.94, 8.4], "900 K": [0.0071, 0.071, 0.7, 6.4]}}, "fermi_level_below_the_valence_band_top_eV": {"300 K": [-0.15, -0.09, -0.03, 0.05], "600 K": [-0.36, -0.24, -0.12, 0.01], "900 K": [-0.59, -0.41, -0.23, -0.04]}, "conductivity_mass_in_electron_masses": {"300 K": [1.8, 1.8, 1.8, 2.0], "600 K": [2.3, 2.3, 2.3, 2.5], "900 K": [2.8, 2.8, 2.8, 3.0]}, "seebeck_mass_in_electron_masses": {"300 K": [5.8, 5.8, 5.8, 5.5], "600 K": [4.8, 4.8, 4.8, 4.5], "900 K": [4.1, 4.1, 4.1, 3.9]}, "highest_power_factor_over_relaxation_time_1e10_W_per_m_K2_s": {"300 K": 28, "600 K": 43, "900 K": 47}, "doping_at_that_power_factor_per_cm3": {"300 K": 7e+20, "600 K": 1e+21, "900 K": 1e+21}, "seebeck_coefficient_at_that_power_factor_microvolt_per_K": {"300 K": 166, "600 K": 194, "900 K": 222}, "gap_of_these_bands_eV": 3.14}, "structure": {"cell": {"a": 6.188, "b": 10.721, "c": 6.894, "beta": 107.61}, "sites": [["Mg", "4g", 0, 0.1672, 0], ["As", "4i", 0.4372, 0, 0.8184], ["S", "4i", 0.2453, 0, 0.2529], ["S", "8j", 0.2565, 0.3296, 0.2528]], "relaxed_in": "r²SCAN+rVV10", "starting_structure": "a calculated one from the Alexandria database"}, "ground_state": {"method": "r²SCAN+rVV10", "program": "dft", "energy_above_hull_meV_per_atom": 66, "magnetic_order": "none"}, "notes_on_the_results": {"notes": ["The bands are r²SCAN's, corrected by a fit to HSE06's own levels at 42 k-points. Near the edges the fit misses a point that is left out of it by about 7 meV, on average.", "The bands have a gap of 3.14 eV, against a gap of 2.44 eV in r²SCAN with spin–orbit coupling.", "Within 0.3 eV of their top, the valence bands have maxima at a point near k = (0.4, 0.29, 0.17) (4 valleys), at the zone-boundary point k = (0, 1, 0.5) (one valley, 0.01 eV lower), at a point near k = (0.33, 1, −0.33) (2 valleys, 0.04 eV lower) and at Γ (one valley, 0.22 eV lower). Here k is in the reciprocal axes of the conventional cell. Valleys with a barrier of under 15 meV between them count as one.", "The highest power factor is sought among the dopings of 10¹⁷ to 10²¹ per cm³ that give the coefficient the carriers' own sign, and leave the Fermi level within 0.5 eV of the gap. At 600 and 900 K it is still rising at one of those limits."]}, "run_times": {"this_property": ["r²SCAN single point, 2 runs (10 atoms): 9 s (45 k-points) and 17 s (180 k-points) on 4 vCPUs (AMD EPYC).", "r²SCAN single point with band energies (10 atoms, 45 k-points, bands at 99 k-points): 7 s on 16 vCPUs (AMD EPYC).", "r²SCAN single point with band energies, 2 runs (10 atoms, 45 k-points): 10 s (bands at 11 k-points) and 16 s (bands at 59 k-points) on 4 vCPUs (AMD EPYC).", "r²SCAN+SOC single point with band energies, 7 runs (10 atoms, 45 k-points): from 7 s (bands at 10 k-points) to 29 s (bands at 128 k-points) on 16 vCPUs (Intel Xeon), summing to 2.2 min.", "Gaussian-process model of a hybrid's correction to the bands, 3 runs: 2 to 3 s each on 4 vCPUs (AMD EPYC), summing to 7 s.", "HSE06+SOC single point with band energies, 2 runs (10 atoms, 3×3×3 k-mesh, light settings): 1.8 min (bands at 18 k-points) and 2.6 min (bands at 14 k-points) on 16 vCPUs (Intel Xeon).", "BoltzTraP2, band interpolation and Boltzmann transport (10 atoms, 9 bands, 473 irreducible k-points): 6 s on 4 vCPUs (AMD EPYC).", "BoltzTraP2, band interpolation and search for valleys (10 atoms, 9 bands, 473 irreducible k-points): 4 s on 4 vCPUs (AMD EPYC).", "Together these used 1.9 vCPU-hours."]}}